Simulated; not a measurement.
{"formula": "SiC", "space_group": "F-43m", "property": "relaxed structure and ground state", "method": {"name": "r²SCAN+D4", "program": "dft", "in_general": "The crystal is relaxed with density functional theory in a plane-wave PAW code, using r²SCAN+D4, with spin. That is r²SCAN, a meta-GGA functional, with the D4 correction for dispersion forces. DFT starts from a learned potential's guess (PET-MAD or PET-OMat) where that lies near the starting structure, and from the starting structure too where the guess goes far. A few collinear magnetic orders are tried wherever a moment survives, and the relaxation keeps the starting symmetry unless such an order lowers it. All this is at 0 K, for perfectly ordered crystals, without zero-point energy, spin–orbit coupling or a Hubbard U. D4 adds an attraction between pairs of atoms, whose strength goes by their elements, their numbers of neighbours and their estimated charges, and a term for triples. For many elements the pairs' strength can change abruptly with the number of neighbours, which put steps of up to 40 meV per atom in the energies of their measured crystals as we scaled the cells. Such steps turned up with Be, Na, Mg, K, Ca, Cr, Mn, Fe, Co, Ni, Rb, Sr, Tc, Ru, Pd, In, Sn, Cs, Ba, Eu, Re, Os, Tl and Pb, though seldom with some of them. Smaller ones, of up to about 7 meV per atom, also turned up with some of the other elements, most often Mo and W."}, "structure": {"cell": {"a": 4.347}, "sites": [["Si", "4a", 0, 0, 0], ["C", "4c", 0.25, 0.25, 0.25]], "relaxed_in": "r²SCAN+D4", "starting_structure": "a measured one from the Crystallography Open Database", "before_relaxation": {"space_group": "F-43m", "cell": {"a": 4.358}, "sites": [["Si", "4a", 0, 0, 0], ["C", "4c", 0.25, 0.25, 0.25]]}}, "values": {"volume_Å3_per_atom": 10.27, "density_g_per_cm3": 3.24, "formation_energy_eV_per_atom": -0.326, "band_gap_eV": 1.71, "least_direct_gap_eV": 5.06, "magnetic_order": "none"}, "measured": ["Measured at an unlisted temperature: a = 4.358 Å (Burdick and Owen, Journal of the American Chemical Society, 1918; COD 1011031). Cells that old were often given in kX units, and so may be 0.2% too short. The relaxed volume is 0.8% smaller."], "notes_on_the_results": {"notes": ["Relaxed SiC: space group F-43m, 2 atoms in the primitive cell, 10.27 Å³ per atom, 3.24 g/cm³", "Neighbours: Si has 4 C at 1.88 Å [SiC₄ tetrahedron]. C has 4 Si at 1.88 Å. The shortest Si–Si distance is 3.07 Å.", "Formation energy: −0.326 eV per atom, from Si (space group Fd-3m) and graphite (space group P6_3/mmc).", "Magnetism: no moments survive from a start with parallel spins.", "Band gap (r²SCAN+D4): 1.71 eV, indirect, from Γ to X. The least direct gap is 5.06 eV, at X."]}, "run_times": {"this_calculation": ["r²SCAN+D4 single point, 2 runs (2 atoms): 1 s (12×12×12 k-mesh) and 4 s (432 k-points, spin-polarised) on 4 vCPUs (Intel Xeon).", "r²SCAN+D4 relaxation (2 atoms, 432 k-points, 4 steps): 2 s on 4 vCPUs (Intel Xeon).", "r²SCAN+D4 single point with band energies, 4 runs (2 atoms, 432 k-points): from 1 s (bands at 13 k-points) to 3 s (bands at 17 k-points) on 4 vCPUs (Intel Xeon), summing to 8 s.", "Together these used 60 vCPU-seconds."]}}